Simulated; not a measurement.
{"formula": "Ca2Cu3Ga", "space_group": "P6_3/mmc", "property": "orbital make-up of the electronic states", "method": {"name": "r²SCAN, with Löwdin's projections of the states", "program": "our DFT code", "known_error": "In our tests on 61 crystals, our DFT code and VASP agreed within 0.05 eV on a centre and 1 point on a share nine times in ten, but another choice of orbitals often changes a share by 10 to 60% of itself, and typically moves a centre by 0.1 eV, or by 0.3 for an early metal's d and 0.7 for a metal's p."}, "notes": ["Our DFT code projects the states on free atoms' orbitals, made orthogonal by Löwdin's method, and our own script averages over energy, so counts and shares are approximate.", "A shell's centre is the mean energy of the middle 80% of its filled states, over all its element's atoms, and its marks are the means around their 10% and 90% points. Its count includes its share of the bonds, so a formally empty shell has one too.", "Energies are from the Fermi level, and states are counted down to −12 eV, or −17 for Ga 4s and Ga 4p. A shell may have gaps between its marks, so its centre is a mean and needn't be a level. Weight in a distant band can pull a mark far out, and the centre too.", "Densities of states are of both spins, and are converged to about 5%, except beside narrow peaks and in dips. Those at the Fermi level are averaged over about 0.1 eV, so beside a steep edge they take in its tail.", "The rest of the states lies in shells that aren't named, such as most elements' outer s, or in no orbital, as between the atoms. Most metals' empty p shells aren't projected on, so their neighbours' counts and shares take in part of that weight.", "The empty d shell of Ca is projected on for the shares, and not for the counts.", "The d shell of Ca is wide enough to take in part of the neighbours' states, so its weight at the Fermi level can be too high."], "structure": {"cell": {"a": 5.362, "c": 8.523}, "sites": [["Ca", "4f", "1/3", "2/3", 0.058], ["Cu", "6h", 0.834, 0.668, 0.25], ["Ga", "2a", 0, 0, 0]], "relaxed_in": "r²SCAN", "starting_structure": "a calculated one from the Alexandria database"}, "values": {"filled_shells": {"Cu 3d": {"electrons_per_atom": 9.8, "centre_eV": -2.96, "lower_mark_eV": -3.7, "upper_mark_eV": -2.2}, "Ga 4s": {"electrons_per_atom": 1.5, "centre_eV": -6.26, "lower_mark_eV": -8.1, "upper_mark_eV": -1.7}, "Ga 4p": {"electrons_per_atom": 3.4, "centre_eV": -2.15, "lower_mark_eV": -5.0, "upper_mark_eV": -0.3}}, "states_at_the_fermi_level_per_eV_per_atom": 0.44, "mean_states_per_eV_per_atom_in_ranges_from_the_fermi_level": {"−1.5 to 0 eV": 0.47, "−0.3 to 0 eV": 0.46, "0 to 0.3 eV": 0.38, "0 to 1.5 eV": 0.39}, "shares_at_the_fermi_level_percent": {"Ca 3d": 36, "Ga 4p": 27, "Cu 3d": 12, "Ga 4s": 1, "the rest": 24}, "states_at_the_fermi_level_per_eV_per_atom_of_its_element": {"Ca 3d": 0.47, "Cu 3d": 0.11, "Ga 4s": 0.037, "Ga 4p": 0.72}}, "ground_state": {"method": "r²SCAN", "program": "our DFT code", "energy_above_hull_meV_per_atom": 38, "magnetic_order": "none"}, "notes_on_the_results": {"notes": ["Within 1.5 eV of the Fermi level the density of states, per eV and atom and averaged over about 0.1 eV, is highest (0.61) at −0.75 eV. Within 1.5 eV of the Fermi level it is lowest (0.33) at +1.20 eV."]}, "run_times": {"this_property": ["Our DFT code, r²SCAN single point with density of states, 2 runs (12 atoms, 256 k-points, 1,568-point k-mesh for the density of states): 23 to 25 s each on 16 vCPUs (AMD EPYC).", "Of these, the runs added for the analysis of the shells (methods run: r²SCAN) used 6.1 vCPU-minutes.", "Of these, the runs added for the analysis of the Fermi level (methods run: r²SCAN) used 6.7 vCPU-minutes.", "A calculation may also rest on runs that weren't added for it."]}}